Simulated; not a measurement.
{"formula": "YPt4Ga6", "space_group": "P-6m2", "property": "electric field gradients and quadrupole couplings", "method": {"name": "r²SCAN", "program": "dft", "known_error": "In our tests on 74 crystals, 83 quadrupole couplings of various elements lay typically 10% from the measured ones, and within 25% four times in five, though small ones can be far off."}, "notes": ["Spin–orbit coupling is left out, which can move the gradients at and beside Pt. In our tests it moved some heavy elements' by next to nothing, and Bi's in Bi₂Se₃ by over half."], "caution": "Some of these results are doubtful; see the notes after them.", "values": {"sites": null}, "structure": {"cell": {"a": 7.423, "c": 3.89}, "sites": [["Y", "1a", 0, 0, 0], ["Pt", "1c", "1/3", "2/3", 0], ["Pt", "3k", 0.8005, 0.1995, 0.5], ["Ga", "3j", 0.5309, 0.4691, 0], ["Ga", "3k", 0.1943, 0.8057, 0.5]], "relaxed_in": "r²SCAN", "starting_structure": "a calculated one from the Alexandria database"}, "ground_state": {"method": "r²SCAN", "program": "dft", "energy_above_hull_meV_per_atom": 14, "magnetic_order": "none"}, "notes_on_the_results": {"notes": ["The gradients are for atoms at rest. Vzz is the tensor's principal value of largest size, in 10²¹ V/m², and η its asymmetry. A site's number counts its element's sites in the structure's order. None is given as a value, since a gradient at Pt didn't settle.", "The gradient at Pt1 didn't settle, since its Vzz of about −2.90 changes by 0.80 on a coarser mesh of k-points.", "At Pt2, Vzz = +10.3 along c and η = 0.60. A coarser mesh of k-points changes it by 8%.", "By Löwdin's projections, Pt2's d orbitals hold 9.00 electrons, and dxy + dx²−y² − (dxz + dyz)/2 − dz² is −0.03, with z along the axis of Vzz. These counts move charge from anions to cations, so they compare only between sites with like neighbours, and to about 0.03 electron. A positive imbalance makes Vzz more positive, but uneven p orbitals, which aren't counted, often outweigh it.", "Vzz at other sites: Y −4.07, Ga1 −3.68, Ga2 +2.77.", "At another element's site that isn't called unsure, a coarser mesh of k-points may change the gradient by up to a quarter, or by 0.04 × 10²¹ V/m² where it is small."]}, "run_times": {"this_property": ["r²SCAN single point with electric field gradients (11 atoms, 1,296 k-points, 800 eV cutoff): 41 s on 16 vCPUs (AMD EPYC).", "r²SCAN single point with electric field gradients (11 atoms, 637 k-points, 800 eV cutoff): 71 s on 4 vCPUs (AMD EPYC).", "r²SCAN single point (11 atoms, 637 k-points): 55 s on 4 vCPUs (AMD EPYC).", "Together these used 19 vCPU-minutes."]}}